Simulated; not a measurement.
{"material": "amorphous Si₀.₉Mg₀.₁O₁.₉ on InSb", "family": "amorphous insulators on silicon, germanium and other cubic channels", "design": {"channel": "InSb", "host": "Si", "guest": "Mg", "share": 0.1, "nitrogen": 0}, "what": "one periodic stack of amorphous Si₀.₉Mg₀.₁O₁.₉ and InSb(001), with two interfaces", "formula": "In48Mg7O145Sb40Si63", "method": "A stack is periodic, with two abrupt interfaces on InSb(001), and has no native oxide, interlayer, hydrogen or fixed charge. Both of the channel's faces end in In. The insulator has just enough extra anions to take the electrons of the faces' cut bonds. The insulator was melted and quenched between the faces by the learned potential PET-MAD, with every mass set to 25 u, under restraints that keep the channel whole, its back bonds free of anions, the anions apart and the film unpolarised. Then r²SCAN relaxed it for up to about eight steps at one k-point, with the channel's inner planes held, and lined up the two sides by the potentials at their atoms. The insulator's edges are medians over 6 cells of the glass alone, which PET-MAD quenched and r²SCAN relaxed. They are from PBE0 with 1/ε∞ of exact exchange, in one snapshot of PET-MAD's zero-point and 300 K vibrations. The channel's edges are HSE06's at r²SCAN's lattice, with the valence edge raised as spin–orbit coupling raises r²SCAN's. The code is our DFT code, but for the channel's lattice and spin–orbit shift and the glass's ε∞, which are VASP's.", "check_against_measurements": {"summary": "This method failed its check, against internal photoemission from one group on 12 channels and photoemission from seven groups on silicon. Between channels, a change in the insulator's conduction edge over the channel's valence edge was 0.68 eV off (root mean square), where 0.5 was allowed and predicting no change gives 0.70. A change of insulator was 0.69 eV off for electrons, against 0.64, and 0.87 for holes, against 0.92. Without silica, both were about twice as far off as predicting no change. Against internal photoemission, the conduction edges of insulators other than silica lay 0.5 eV too low on silicon, on average, and 0.5 eV too high on germanium. Barriers for holes were 0.7 eV too high on average, and Al₂O₃'s and HfO₂'s on silicon 0.9 to 2.3 eV too high. Nine of the alloy channels weren't compared, SiGe among them. The channel's gap, which the barrier for electrons subtracts, is unchecked, as are the density, the permittivity and the bonds.", "properties": {}}, "caveats": ["The potential feels no long-range field, and it sets where the ions near the interface end up, and so the interface's dipole. Melting eight pairs again in r²SCAN moved their mean barriers by up to 0.7 eV, and the standard errors leave that out.", "A stack has a gap if r²SCAN gives it over 0.3 eV at its one k-point. The others are averaged in, and the mean is unsound if they are the majority.", "By our own rule, a cell is partly crystallised if its cations' strongest Bragg peak is over half a perfect crystal's. Glassy ones have 0.15 to 0.4 of it, and some lie between.", "The hybrid's gaps of these glasses can miss those of real films by about 2 eV either way. Silica's is 9.9 eV against a measured 8.9 (Afanas'ev and Stesmans, 2000)."], "caution": "Some of these results are doubtful; see the notes after them.", "this_stack": {"electron_barrier_ev": 5.279, "hole_barrier_ev": 3.573, "r2scan_gap_at_one_k_point_ev": 1.048}, "mean_of_all_stacks": {"electron_barrier_ev": 4.613, "hole_barrier_ev": 4.239, "percent_with_a_gap": 90.0}, "partly_crystallised": false, "strongest_bragg_peak_of_the_cations": 0.123, "mean_atom_of_the_channel_faces": {"bonds_to_insulator_anions": 2.125, "bonds_to_insulator_cations": 0.25, "bonds_along_the_face": 0.0, "share_with_under_four_bonds": 0.062}, "largest_force_left_ev_angstrom": 0.064, "quench_ps": 13.8, "structure_from_learned_potential": {"lattice_angstrom": [[13.113, 0.0, 0.0], [0.0, 13.113, 0.0], [0.0, 0.0, 36.233]], "sites_fractional": [["In", 0.9825, 0.9996, 0.4548], ["In", 0.2423, 0.1732, 0.4462], ["In", 0.9678, 0.4953, 0.4607], ["In", 0.2135, 0.7445, 0.4593], ["In", 0.4979, 0.0164, 0.4411], ["In", 0.7773, 0.2681, 0.4479], ["In", 0.5045, 0.5543, 0.4505], ["In", 0.768, 0.7811, 0.4423], ["Sb", 0.1253, 0.3705, 0.4185], ["Sb", 0.3848, 0.1333, 0.3914], ["Sb", 0.1108, 0.8746, 0.4081], ["Sb", 0.3559, 0.6458, 0.4078], ["Sb", 0.6249, 0.394, 0.4126], ["Sb", 0.8791, 0.1274, 0.4036], ["Sb", 0.628, 0.8874, 0.3994], ["Sb", 0.8794, 0.6257, 0.4067], ["In", 0.0108, 0.2608, 0.3634], ["In", 0.2419, 0.9905, 0.3606], ["In", 0.9996, 0.7498, 0.3605], ["In", 0.2425, 0.4939, 0.3658], ["In", 0.5197, 0.2735, 0.3591], ["In", 0.7561, 0.0069, 0.3584], ["In", 0.4995, 0.7517, 0.3613], ["In", 0.7519, 0.5032, 0.3621], ["Sb", 0.125, 0.125, 0.3167], ["Sb", 0.375, 0.375, 0.3167], ["Sb", 0.125, 0.625, 0.3167], ["Sb", 0.375, 0.875, 0.3167], ["Sb", 0.625, 0.125, 0.3167], ["Sb", 0.875, 0.375, 0.3167], ["Sb", 0.625, 0.625, 0.3167], ["Sb", 0.875, 0.875, 0.3167], ["In", 0.0, 0.0, 0.2714], ["In", 0.25, 0.25, 0.2714], ["In", 0.0, 0.5, 0.2714], ["In", 0.25, 0.75, 0.2714], ["In", 0.5, 0.0, 0.2714], ["In", 0.75, 0.25, 0.2714], ["In", 0.5, 0.5, 0.2714], ["In", 0.75, 0.75, 0.2714], ["Sb", 0.125, 0.375, 0.2262], ["Sb", 0.375, 0.125, 0.2262], ["Sb", 0.125, 0.875, 0.2262], ["Sb", 0.375, 0.625, 0.2262], ["Sb", 0.625, 0.375, 0.2262], ["Sb", 0.875, 0.125, 0.2262], ["Sb", 0.625, 0.875, 0.2262], ["Sb", 0.875, 0.625, 0.2262], ["In", 0.0, 0.25, 0.181], ["In", 0.25, 0.0, 0.181], ["In", 0.0, 0.75, 0.181], ["In", 0.25, 0.5, 0.181], ["In", 0.5, 0.25, 0.181], ["In", 0.75, 0.0, 0.181], ["In", 0.5, 0.75, 0.181], ["In", 0.75, 0.5, 0.181], ["Sb", 0.125, 0.125, 0.1357], ["Sb", 0.375, 0.375, 0.1357], ["Sb", 0.125, 0.625, 0.1357], ["Sb", 0.375, 0.875, 0.1357], ["Sb", 0.625, 0.125, 0.1357], ["Sb", 0.875, 0.375, 0.1357], ["Sb", 0.625, 0.625, 0.1357], ["Sb", 0.875, 0.875, 0.1357], ["In", 0.9998, 0.003, 0.0922], ["In", 0.2514, 0.2482, 0.0903], ["In", 0.0032, 0.5005, 0.0872], ["In", 0.2413, 0.7559, 0.094], ["In", 0.5023, 0.0006, 0.0897], ["In", 0.7468, 0.2526, 0.0907], ["In", 0.5006, 0.5, 0.0929], ["In", 0.7486, 0.7509, 0.0904], ["Sb", 0.1478, 0.3857, 0.0437], ["Sb", 0.3666, 0.114, 0.046], ["Sb", 0.1238, 0.878, 0.0486], ["Sb", 0.373, 0.634, 0.0537], ["Sb", 0.6288, 0.3874, 0.0477], ["Sb", 0.8846, 0.1333, 0.0481], ["Sb", 0.6478, 0.8923, 0.0456], ["Sb", 0.8722, 0.6353, 0.0403], ["In", 0.0189, 0.2514, 0.0061], ["In", 0.2581, 0.9719, 0.9989], ["In", 0.9973, 0.7768, 0.9992], ["In", 0.304, 0.4967, 0.0009], ["In", 0.5169, 0.235, 0.0133], ["In", 0.8066, 0.9922, 0.9986], ["In", 0.4967, 0.77, 0.0159], ["In", 0.7138, 0.5415, 0.9994], ["O", 0.6744, 0.5967, 0.5287], ["Si", 0.1434, 0.1, 0.9445], ["Si", 0.7781, 0.744, 0.8943], ["O", 0.5556, 0.0315, 0.6719], ["Si", 0.1187, 0.5853, 0.9486], ["O", 0.2717, 0.3209, 0.7075], ["O", 0.7697, 0.0593, 0.5257], ["Si", 0.4548, 0.9297, 0.9496], ["O", 0.3595, 0.9524, 0.5321], ["O", 0.4289, 0.3181, 0.8327], ["Si", 0.6335, 0.3084, 0.5269], ["O", 0.6009, 0.6692, 0.6077], ["Si", 0.8948, 0.8248, 0.5147], ["Si", 0.5599, 0.5686, 0.6858], ["O", 0.3422, 0.4678, 0.7495], ["Si", 0.1495, 0.2528, 0.7994], ["Si", 0.509, 0.9184, 0.6811], ["O", 0.8419, 0.5986, 0.7378], ["O", 0.163, 0.263, 0.8437], ["Si", 0.6018, 0.0992, 0.7718], ["O", 0.0777, 0.2247, 0.5377], ["O", 0.8572, 0.7379, 0.6898], ["Si", 0.4433, 0.8162, 0.8294], ["O", 0.8423, 0.5436, 0.6702], ["Si", 0.2492, 0.7242, 0.8562], ["O", 0.2926, 0.3406, 0.8889], ["O", 0.314, 0.676, 0.8883], ["Si", 0.2199, 0.0394, 0.766], ["Si", 0.6835, 0.7176, 0.5188], ["O", 0.402, 0.4917, 0.8715], ["Si", 0.7588, 0.2698, 0.706], ["O", 0.6994, 0.416, 0.8063], ["Si", 0.0407, 0.3197, 0.5623], ["Si", 0.8787, 0.5653, 0.7783], ["O", 0.4327, 0.1529, 0.8989], ["Si", 0.9925, 0.7522, 0.7911], ["Si", 0.9012, 0.6185, 0.6992], ["O", 0.066, 0.6565, 0.5689], ["O", 0.7356, 0.028, 0.9513], ["O", 0.6527, 0.4901, 0.6958], ["O", 0.7445, 0.7799, 0.6328], ["Si", 0.1018, 0.8789, 0.7352], ["Si", 0.2245, 0.0697, 0.6286], ["O", 0.0583, 0.981, 0.8567], ["O", 0.2792, 0.9737, 0.7973], ["O", 0.6, 0.4145, 0.5076], ["Mg", 0.9912, 0.145, 0.6213], ["Si", 0.9165, 0.8993, 0.9247], ["Si", 0.6289, 0.7456, 0.6418], ["Si", 0.4013, 0.2192, 0.644], ["O", 0.0051, 0.7721, 0.514], ["Si", 0.3479, 0.0222, 0.8298], ["O", 0.6446, 0.2071, 0.4987], ["O", 0.599, 0.5749, 0.8343], ["Si", 0.0467, 0.646, 0.6134], ["Si", 0.931, 0.1848, 0.8072], ["O", 0.11, 0.1258, 0.4721], ["O", 0.3077, 0.1433, 0.6485], ["Si", 0.5921, 0.5453, 0.6118], ["O", 0.4719, 0.2173, 0.68], ["O", 0.4499, 0.2554, 0.9635], ["O", 0.6444, 0.7349, 0.4752], ["O", 0.9454, 0.3686, 0.5405], ["Si", 0.0684, 0.8598, 0.8649], ["O", 0.1878, 0.8285, 0.8661], ["O", 0.164, 0.388, 0.6486], ["Si", 0.6528, 0.0884, 0.5173], ["Si", 0.7456, 0.4686, 0.6663], ["O", 0.7792, 0.6024, 0.8032], ["O", 0.5317, 0.1119, 0.7358], ["Si", 0.3051, 0.3506, 0.7499], ["O", 0.5783, 0.985, 0.7866], ["Si", 0.6348, 0.093, 0.9594], ["O", 0.0279, 0.5206, 0.6201], ["Si", 0.3333, 0.9451, 0.4881], ["O", 0.1312, 0.1253, 0.6109], ["O", 0.1185, 0.1535, 0.983], ["O", 0.4985, 0.3356, 0.8995], ["O", 0.641, 0.1439, 1.0], ["O", 0.4, 0.1227, 0.8132], ["O", 0.5558, 0.8436, 0.6494], ["O", 0.0928, 0.3464, 0.909], ["O", 0.9511, 0.3117, 0.9612], ["O", 0.1547, 0.4588, 0.8553], ["Si", 0.1747, 0.3501, 0.8755], ["O", 0.0107, 0.8925, 0.7056], ["Si", 0.8618, 0.7794, 0.6462], ["Si", 0.0028, 0.3949, 0.9357], ["Si", 0.3046, 0.0463, 0.5542], ["O", 0.9806, 0.6279, 0.7891], ["O", 0.9316, 0.9062, 0.9703], ["O", 0.8906, 0.8988, 0.6504], ["Si", 0.0935, 0.1179, 0.517], ["O", 0.639, 0.499, 0.9522], ["O", 0.2378, 0.5522, 0.9532], ["Si", 0.449, 0.2313, 0.8022], ["O", 0.8524, 0.6465, 0.904], ["Si", 0.547, 0.7412, 0.9051], ["O", 0.0641, 0.1209, 0.9105], ["O", 0.8334, 0.2605, 0.8052], ["O", 0.6983, 0.4887, 0.6248], ["O", 0.9078, 0.1012, 0.5795], ["O", 0.7486, 0.3286, 0.5415], ["O", 0.2719, 0.6473, 0.7208], ["O", 0.0822, 0.7846, 0.7625], ["O", 0.1952, 0.0669, 0.5338], ["Si", 0.4927, 0.172, 0.5676], ["Si", 0.5794, 0.875, 0.765], ["Si", 0.0861, 0.4139, 0.6159], ["O", 0.865, 0.2258, 0.4938], ["O", 0.9369, 0.7083, 0.6223], ["Si", 0.8336, 0.0916, 0.7426], ["O", 0.9747, 0.5548, 0.855], ["Si", 0.2754, 0.3845, 0.6686], ["O", 0.0283, 0.2483, 0.7923], ["O", 0.9064, 0.0079, 0.9036], ["O", 0.6195, 0.7986, 0.5413], ["Si", 0.7899, 0.36, 0.7841], ["O", 0.2028, 0.9858, 0.6606], ["Si", 0.4995, 0.2326, 0.9242], ["O", 0.8495, 0.1891, 0.7156], ["O", 0.6651, 0.2003, 0.6913], ["Mg", 0.3504, 0.5615, 0.9173], ["O", 0.1291, 0.4025, 0.5726], ["O", 0.014, 0.7954, 0.8322], ["Si", 0.5364, 0.5646, 0.9571], ["O", 0.0106, 0.8392, 0.9043], ["Si", 0.8518, 0.3322, 0.5155], ["O", 0.8844, 0.4422, 0.7806], ["Si", 0.4063, 0.3701, 0.8726], ["O", 0.973, 0.0766, 0.6673], ["O", 0.0925, 0.6845, 0.9716], ["O", 0.2839, 0.0355, 0.7273], ["O", 0.7723, 0.7782, 0.8531], ["O", 0.7412, 0.3305, 0.7444], ["O", 0.5392, 0.8846, 0.7228], ["O", 0.3984, 0.8782, 0.9856], ["O", 0.8857, 0.7974, 0.7769], ["O", 0.3548, 0.3324, 0.6395], ["O", 0.5068, 0.8045, 0.7914], ["O", 0.5353, 0.0153, 0.9607], ["O", 0.3397, 0.7492, 0.8246], ["Si", 0.3329, 0.0848, 0.9054], ["O", 0.1649, 0.9805, 0.9536], ["O", 0.3417, 0.0612, 0.471], ["O", 0.8385, 0.41, 0.4792], ["O", 0.3655, 0.978, 0.9251], ["O", 0.5513, 0.4997, 0.5728], ["Si", 0.705, 0.5233, 0.8288], ["O", 0.3818, 0.1446, 0.5496], ["O", 0.9959, 0.5698, 0.5073], ["O", 0.8839, 0.9108, 0.5464], ["O", 0.9109, 0.0928, 0.7774], ["O", 0.4966, 0.6341, 0.9205], ["Si", 0.5752, 0.5229, 0.5298], ["O", 0.4274, 0.9323, 0.8418], ["O", 0.1118, 0.9845, 0.7579], ["O", 0.784, 0.3518, 0.6736], ["O", 0.4771, 0.1826, 0.611], ["O", 0.6915, 0.8262, 0.7626], ["Si", 0.558, 0.1401, 0.6939], ["O", 0.6002, 0.0097, 0.4883], ["O", 0.5694, 0.1968, 0.7971], ["O", 0.5072, 0.753, 0.862], ["O", 0.1019, 0.6025, 0.9048], ["O", 0.4851, 0.5708, 0.505], ["O", 0.1366, 0.6859, 0.638], ["O", 0.2845, 0.0545, 0.8658], ["O", 0.0197, 0.6168, 0.7008], ["O", 0.0091, 0.3088, 0.6071], ["Si", 0.9942, 0.0663, 0.8798], ["O", 0.4303, 0.5037, 0.9637], ["O", 0.2514, 0.1468, 0.9293], ["Si", 0.9382, 0.9719, 0.6824], ["Mg", 0.1554, 0.6665, 0.6898], ["O", 0.6643, 0.7174, 0.9095], ["O", 0.3854, 0.9179, 0.6794], ["O", 0.2061, 0.3429, 0.7771], ["O", 0.2287, 0.8899, 0.4795], ["O", 0.807, 0.7384, 0.5171], ["O", 0.4334, 0.8871, 0.4702], ["O", 0.7775, 0.5009, 0.864], ["Mg", 0.8177, 0.8351, 0.7324], ["O", 0.9141, 0.4505, 0.9119], ["O", 0.9476, 0.1434, 0.8489], ["O", 0.5713, 0.6454, 0.9896], ["Mg", 0.4654, 0.6031, 0.8488], ["O", 0.5799, 0.0901, 0.554], ["Mg", 0.7602, 0.7565, 0.8035], ["O", 0.3134, 0.4975, 0.6778], ["Si", 0.0621, 0.662, 0.5244], ["Si", 0.882, 0.0357, 0.545], ["Si", 0.3458, 0.5547, 0.7167], ["O", 0.5409, 0.2802, 0.5541], ["O", 0.7205, 0.0966, 0.7601], ["Si", 0.8799, 0.5394, 0.8841], ["O", 0.6112, 0.179, 0.9278], ["O", 0.2908, 0.0122, 0.5959], ["O", 0.4689, 0.5807, 0.7145], ["O", 0.2002, 0.1503, 0.7827], ["Mg", 0.5475, 0.87, 0.505], ["O", 0.5142, 0.529, 0.646], ["O", 0.3957, 0.2753, 0.7648], ["Si", 0.0968, 0.5658, 0.8622], ["O", 0.876, 0.8784, 0.4731], ["O", 0.5119, 0.8379, 0.9283], ["O", 0.1628, 0.6475, 0.8384], ["Si", 0.2739, 0.9495, 0.6944], ["O", 0.8141, 0.834, 0.9217], ["O", 0.9849, 0.0504, 0.5146], ["O", 0.0531, 0.4853, 0.9613], ["O", 0.1721, 0.6653, 0.5038], ["O", 0.6193, 0.6772, 0.6792], ["O", 0.2075, 0.8556, 0.7127], ["O", 0.8469, 0.9864, 0.7171]]}, "structure_after_r2scan": {"lattice_angstrom": [[13.113, 0.0, 0.0], [0.0, 13.113, 0.0], [0.0, 0.0, 36.233]], "sites_fractional": [["In", 0.9818, 0.9971, 0.4562], ["In", 0.2456, 0.1672, 0.4484], ["In", 0.9714, 0.4902, 0.4616], ["In", 0.2146, 0.7394, 0.4599], ["In", 0.5018, 0.0142, 0.4431], ["In", 0.7755, 0.2629, 0.4497], ["In", 0.4962, 0.53, 0.4481], ["In", 0.7711, 0.7821, 0.4435], ["Sb", 0.1263, 0.3669, 0.4201], ["Sb", 0.3853, 0.1287, 0.3927], ["Sb", 0.1094, 0.8712, 0.4098], ["Sb", 0.3548, 0.6406, 0.4083], ["Sb", 0.6276, 0.3864, 0.4117], ["Sb", 0.8785, 0.1246, 0.4049], ["Sb", 0.6296, 0.8851, 0.4002], ["Sb", 0.8799, 0.6245, 0.4085], ["In", 0.0106, 0.2596, 0.3645], ["In", 0.2394, 0.9878, 0.3616], ["In", 0.9978, 0.7486, 0.361], ["In", 0.2403, 0.4917, 0.3661], ["In", 0.5171, 0.2703, 0.3591], ["In", 0.7556, 0.006, 0.3585], ["In", 0.4985, 0.7498, 0.3621], ["In", 0.7527, 0.5047, 0.3624], ["Sb", 0.125, 0.125, 0.3167], ["Sb", 0.375, 0.375, 0.3167], ["Sb", 0.125, 0.625, 0.3167], ["Sb", 0.375, 0.875, 0.3167], ["Sb", 0.625, 0.125, 0.3167], ["Sb", 0.875, 0.375, 0.3167], ["Sb", 0.625, 0.625, 0.3167], ["Sb", 0.875, 0.875, 0.3167], ["In", 0.0, 0.0, 0.2714], ["In", 0.25, 0.25, 0.2714], ["In", 0.0, 0.5, 0.2714], ["In", 0.25, 0.75, 0.2714], ["In", 0.5, 0.0, 0.2714], ["In", 0.75, 0.25, 0.2714], ["In", 0.5, 0.5, 0.2714], ["In", 0.75, 0.75, 0.2714], ["Sb", 0.125, 0.375, 0.2262], ["Sb", 0.375, 0.125, 0.2262], ["Sb", 0.125, 0.875, 0.2262], ["Sb", 0.375, 0.625, 0.2262], ["Sb", 0.625, 0.375, 0.2262], ["Sb", 0.875, 0.125, 0.2262], ["Sb", 0.625, 0.875, 0.2262], ["Sb", 0.875, 0.625, 0.2262], ["In", 0.0, 0.25, 0.181], ["In", 0.25, 0.0, 0.181], ["In", 0.0, 0.75, 0.181], ["In", 0.25, 0.5, 0.181], ["In", 0.5, 0.25, 0.181], ["In", 0.75, 0.0, 0.181], ["In", 0.5, 0.75, 0.181], ["In", 0.75, 0.5, 0.181], ["Sb", 0.125, 0.125, 0.1357], ["Sb", 0.375, 0.375, 0.1357], ["Sb", 0.125, 0.625, 0.1357], ["Sb", 0.375, 0.875, 0.1357], ["Sb", 0.625, 0.125, 0.1357], ["Sb", 0.875, 0.375, 0.1357], ["Sb", 0.625, 0.625, 0.1357], ["Sb", 0.875, 0.875, 0.1357], ["In", 0.001, 0.0022, 0.0916], ["In", 0.2531, 0.245, 0.0896], ["In", 0.0039, 0.4993, 0.0862], ["In", 0.2417, 0.755, 0.0933], ["In", 0.5046, 0.9976, 0.0889], ["In", 0.7484, 0.2508, 0.0901], ["In", 0.502, 0.4983, 0.0926], ["In", 0.7523, 0.7467, 0.0895], ["Sb", 0.1497, 0.3823, 0.0419], ["Sb", 0.3629, 0.104, 0.0444], ["Sb", 0.1244, 0.8757, 0.0466], ["Sb", 0.3739, 0.6316, 0.0529], ["Sb", 0.6255, 0.3807, 0.0462], ["Sb", 0.8852, 0.1311, 0.0468], ["Sb", 0.6529, 0.8893, 0.0443], ["Sb", 0.8717, 0.6289, 0.0378], ["In", 0.0239, 0.2442, 0.0042], ["In", 0.2615, 0.9589, 0.9944], ["In", 0.9991, 0.7702, 0.9972], ["In", 0.3018, 0.497, 0.9993], ["In", 0.5152, 0.2239, 0.0128], ["In", 0.8145, 0.9851, 0.9966], ["In", 0.5039, 0.7621, 0.0157], ["In", 0.7114, 0.5316, 0.9978], ["O", 0.6729, 0.5966, 0.5287], ["Si", 0.1357, 0.0813, 0.9421], ["Si", 0.7802, 0.7272, 0.8922], ["O", 0.541, 0.028, 0.6691], ["Si", 0.1159, 0.5778, 0.945], ["O", 0.2652, 0.3117, 0.7069], ["O", 0.7723, 0.0582, 0.5282], ["Si", 0.4588, 0.9173, 0.9484], ["O", 0.3626, 0.9495, 0.534], ["O", 0.4253, 0.3034, 0.8319], ["Si", 0.6356, 0.3082, 0.5274], ["O", 0.5925, 0.6637, 0.6062], ["Si", 0.8972, 0.8229, 0.5173], ["Si", 0.5526, 0.5628, 0.6841], ["O", 0.3375, 0.457, 0.7493], ["Si", 0.143, 0.2404, 0.798], ["Si", 0.5023, 0.9127, 0.6788], ["O", 0.8334, 0.5887, 0.7344], ["O", 0.1583, 0.2478, 0.8425], ["Si", 0.5993, 0.0914, 0.7693], ["O", 0.0805, 0.2212, 0.5381], ["O", 0.8518, 0.729, 0.6874], ["Si", 0.4419, 0.8058, 0.8254], ["O", 0.8353, 0.5355, 0.6667], ["Si", 0.2498, 0.7091, 0.8508], ["O", 0.2901, 0.3219, 0.8881], ["O", 0.3199, 0.6586, 0.8813], ["Si", 0.2107, 0.024, 0.7656], ["Si", 0.6889, 0.7189, 0.5224], ["O", 0.3983, 0.4755, 0.8709], ["Si", 0.7526, 0.2607, 0.7028], ["O", 0.6889, 0.4033, 0.8037], ["Si", 0.0418, 0.3158, 0.5624], ["Si", 0.8677, 0.5527, 0.7747], ["O", 0.4303, 0.1392, 0.8998], ["Si", 0.9879, 0.7354, 0.7886], ["Si", 0.8942, 0.6089, 0.6961], ["O", 0.0659, 0.6521, 0.5685], ["O", 0.7414, 0.0262, 0.9507], ["O", 0.6467, 0.4851, 0.6935], ["O", 0.7383, 0.7726, 0.6313], ["Si", 0.0946, 0.8629, 0.7336], ["Si", 0.2267, 0.0662, 0.6296], ["O", 0.0563, 0.9637, 0.8529], ["O", 0.2704, 0.9618, 0.7978], ["O", 0.6025, 0.4128, 0.5069], ["Mg", 0.995, 0.1414, 0.6228], ["Si", 0.9172, 0.8836, 0.9215], ["Si", 0.6218, 0.7403, 0.6399], ["Si", 0.3984, 0.2156, 0.6442], ["O", 0.0086, 0.7725, 0.5149], ["Si", 0.3437, 0.0098, 0.8289], ["O", 0.6479, 0.2058, 0.4997], ["O", 0.5933, 0.5621, 0.835], ["Si", 0.0431, 0.6415, 0.6126], ["Si", 0.9248, 0.1754, 0.8046], ["O", 0.1114, 0.1193, 0.4731], ["O", 0.3119, 0.1329, 0.6516], ["Si", 0.5829, 0.5402, 0.6098], ["O", 0.4714, 0.2204, 0.6796], ["O", 0.4455, 0.244, 0.9635], ["O", 0.6534, 0.7475, 0.4793], ["O", 0.9493, 0.3667, 0.5397], ["Si", 0.068, 0.8426, 0.8617], ["O", 0.1874, 0.8108, 0.8633], ["O", 0.1552, 0.3848, 0.6499], ["Si", 0.6561, 0.0875, 0.5188], ["Si", 0.7373, 0.4618, 0.6634], ["O", 0.7683, 0.5905, 0.7996], ["O", 0.5286, 0.1057, 0.7336], ["Si", 0.3002, 0.3399, 0.7492], ["O", 0.5775, 0.9771, 0.7841], ["Si", 0.6365, 0.0838, 0.9592], ["O", 0.0227, 0.5165, 0.6192], ["Si", 0.34, 0.9385, 0.49], ["O", 0.1359, 0.1282, 0.6131], ["O", 0.1047, 0.1309, 0.9809], ["O", 0.495, 0.3223, 0.899], ["O", 0.6385, 0.1314, 0.0005], ["O", 0.3931, 0.1111, 0.8121], ["O", 0.5505, 0.8396, 0.647], ["O", 0.0917, 0.329, 0.9083], ["O", 0.9494, 0.3047, 0.9609], ["O", 0.1553, 0.4446, 0.8555], ["Si", 0.1726, 0.3337, 0.8743], ["O", 0.0009, 0.8792, 0.7052], ["Si", 0.856, 0.7724, 0.6442], ["Si", 0.0004, 0.3825, 0.9329], ["Si", 0.3072, 0.0441, 0.5549], ["O", 0.9704, 0.612, 0.7868], ["O", 0.9343, 0.8979, 0.967], ["O", 0.8859, 0.8915, 0.6487], ["Si", 0.0953, 0.1133, 0.518], ["O", 0.6364, 0.4897, 0.9505], ["O", 0.2352, 0.5455, 0.9509], ["Si", 0.444, 0.2186, 0.8006], ["O", 0.8496, 0.6266, 0.9023], ["Si", 0.5465, 0.7312, 0.9011], ["O", 0.0591, 0.1008, 0.9074], ["O", 0.8255, 0.2494, 0.8032], ["O", 0.6885, 0.4817, 0.6223], ["O", 0.9121, 0.0997, 0.5812], ["O", 0.7504, 0.3294, 0.5421], ["O", 0.2655, 0.6365, 0.7215], ["O", 0.0776, 0.7651, 0.7595], ["O", 0.1968, 0.0629, 0.5349], ["Si", 0.4933, 0.172, 0.5677], ["Si", 0.5793, 0.8685, 0.7618], ["Si", 0.0818, 0.4105, 0.6159], ["O", 0.8654, 0.2228, 0.4951], ["O", 0.9321, 0.7027, 0.6203], ["Si", 0.8299, 0.0854, 0.7393], ["O", 0.9758, 0.5404, 0.8529], ["Si", 0.268, 0.3769, 0.6684], ["O", 0.0214, 0.2427, 0.7916], ["O", 0.9018, 0.9886, 0.8987], ["O", 0.6243, 0.7985, 0.5453], ["Si", 0.7793, 0.3472, 0.7814], ["O", 0.1993, 0.9779, 0.6596], ["Si", 0.4963, 0.2212, 0.9242], ["O", 0.8463, 0.183, 0.7123], ["O", 0.6629, 0.187, 0.6877], ["Mg", 0.3473, 0.5504, 0.9149], ["O", 0.1299, 0.3982, 0.5735], ["O", 0.0141, 0.7753, 0.8298], ["Si", 0.5352, 0.5581, 0.9545], ["O", 0.0121, 0.824, 0.9017], ["Si", 0.8532, 0.3309, 0.5158], ["O", 0.8728, 0.4299, 0.7772], ["Si", 0.4028, 0.3544, 0.8716], ["O", 0.9768, 0.066, 0.6676], ["O", 0.0906, 0.6749, 0.9694], ["O", 0.2759, 0.019, 0.7274], ["O", 0.7805, 0.7635, 0.8513], ["O", 0.7304, 0.3169, 0.7418], ["O", 0.5405, 0.881, 0.7198], ["O", 0.4051, 0.8661, 0.9851], ["O", 0.883, 0.7859, 0.7752], ["O", 0.3439, 0.3246, 0.6384], ["O", 0.5062, 0.7968, 0.7877], ["O", 0.5423, 0.9999, 0.9593], ["O", 0.3379, 0.7403, 0.8195], ["Si", 0.3296, 0.0726, 0.9056], ["O", 0.1606, 0.9622, 0.9512], ["O", 0.3454, 0.0542, 0.4723], ["O", 0.8399, 0.4065, 0.479], ["O", 0.3632, 0.9694, 0.9281], ["O", 0.5436, 0.4978, 0.5703], ["Si", 0.6977, 0.5105, 0.8262], ["O", 0.3834, 0.1433, 0.5493], ["O", 0.9869, 0.5708, 0.5076], ["O", 0.8869, 0.9089, 0.5491], ["O", 0.9082, 0.0856, 0.7738], ["O", 0.496, 0.6249, 0.9174], ["Si", 0.5744, 0.5224, 0.5279], ["O", 0.4255, 0.9207, 0.8394], ["O", 0.1045, 0.9652, 0.758], ["O", 0.7753, 0.3449, 0.6711], ["O", 0.4745, 0.1826, 0.6109], ["O", 0.691, 0.819, 0.7606], ["Si", 0.5522, 0.1349, 0.6916], ["O", 0.6065, 0.0085, 0.4895], ["O", 0.5645, 0.1856, 0.7958], ["O", 0.5059, 0.7434, 0.8583], ["O", 0.1048, 0.5979, 0.9012], ["O", 0.4861, 0.5676, 0.5016], ["O", 0.1313, 0.681, 0.6381], ["O", 0.2839, 0.0387, 0.8663], ["O", 0.0126, 0.6056, 0.6988], ["O", 0.0061, 0.3056, 0.6068], ["Si", 0.9903, 0.0486, 0.8755], ["O", 0.4281, 0.5001, 0.9625], ["O", 0.2451, 0.1316, 0.9294], ["Si", 0.9348, 0.9623, 0.681], ["Mg", 0.1499, 0.6561, 0.6897], ["O", 0.6636, 0.7074, 0.9061], ["O", 0.3791, 0.9039, 0.6794], ["O", 0.2022, 0.3303, 0.7767], ["O", 0.2369, 0.8806, 0.4817], ["O", 0.8129, 0.7344, 0.5223], ["O", 0.4416, 0.8834, 0.4725], ["O", 0.7769, 0.4863, 0.8595], ["Mg", 0.8173, 0.8267, 0.7305], ["O", 0.9114, 0.4312, 0.9076], ["O", 0.9429, 0.1277, 0.8456], ["O", 0.5719, 0.6389, 0.9871], ["Mg", 0.4578, 0.5908, 0.8486], ["O", 0.5823, 0.091, 0.5552], ["Mg", 0.757, 0.7464, 0.8015], ["O", 0.3089, 0.4885, 0.6779], ["Si", 0.0596, 0.659, 0.5242], ["Si", 0.8845, 0.0334, 0.547], ["Si", 0.3409, 0.5451, 0.7168], ["O", 0.5422, 0.2802, 0.5543], ["O", 0.7177, 0.0911, 0.7575], ["Si", 0.8784, 0.5223, 0.8804], ["O", 0.6091, 0.1711, 0.9288], ["O", 0.2937, 0.0119, 0.5967], ["O", 0.4638, 0.5716, 0.714], ["O", 0.1879, 0.1357, 0.7811], ["Mg", 0.5608, 0.8638, 0.5047], ["O", 0.5059, 0.5236, 0.6444], ["O", 0.3901, 0.2637, 0.7637], ["Si", 0.0978, 0.5528, 0.8595], ["O", 0.8754, 0.877, 0.476], ["O", 0.5099, 0.827, 0.9248], ["O", 0.1642, 0.6303, 0.8339], ["Si", 0.2672, 0.9366, 0.6934], ["O", 0.8176, 0.8133, 0.9214], ["O", 0.9864, 0.0469, 0.5163], ["O", 0.0493, 0.4779, 0.9565], ["O", 0.1683, 0.6555, 0.5027], ["O", 0.6096, 0.6726, 0.6775], ["O", 0.1984, 0.8418, 0.71], ["O", 0.8415, 0.9792, 0.7145]]}, "definitions": "The barrier for holes is the channel's valence edge less the insulator's, and that for electrons is the insulator's conduction edge less the channel's. By our own rule, the glass's valence edge passes over one filled level for every 20 anions, which in oxides usually puts it 0.2 to 0.7 eV under the highest, and with nitrogen can put it further. Its conduction edge passes over up to as many empty levels that are spread over fewer than ten atoms.", "notes_on_the_results": {"caveats": ["The channel has next to no gap in this calculation, and any that the real one has would lower the barrier for electrons."]}, "run_times": ["r²SCAN and HSE06 on the channel's crystal in our DFT code (8 atoms): 59 s on 16 vCPUs (AMD EPYC).", "melt, quench and vibrations of the glass with PET-MAD, 6 runs (116 atoms): 1,085 to 1,237 s each on 4 vCPUs (Intel Xeon).", "r²SCAN relaxation of the glass in our DFT code, 6 runs (116 atoms): 180 to 485 s each on 16 vCPUs (AMD EPYC, Intel Xeon).", "levels of the glass in our DFT code, once with HSE06 and twice with dielectric-dependent PBE0, 6 runs (116 atoms): 208 to 313 s each on 16 vCPUs (AMD EPYC).", "melt and quench of the insulator on the channel with PET-MAD, 10 runs (303 atoms): 1,390 to 2,011 s each on 16 vCPUs (AMD EPYC).", "r²SCAN relaxation of the stack in our DFT code, 10 runs (303 atoms): 459 to 1,261 s each on 16 vCPUs (AMD EPYC, Intel Xeon)."]}